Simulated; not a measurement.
{"formula": "Nd4InSbS9", "space_group": "P4_32_12", "property": "the gap and the moments in a hybrid functional", "method": {"name": "a hybrid functional, starting from the crystal as relaxed in r²SCAN", "program": "dft", "settings": {"hybrid": "r2SCANh"}, "run_in": "r²SCANh", "as_run": ["The DFT code calculated the crystal as relaxed in r²SCAN, with no atom moved, in r²SCANh, which has 10% exact exchange at every range, with the rest of exchange and correlation from r²SCAN."], "in_general": "Bands and any moments are made self-consistent in the hybrid from the ground state's magnetic order, with atoms held and without spin–orbit coupling. The less a crystal screens, the more exact exchange it needs. In our tests against 125 nonmagnetic solids' measured gaps, HSE06 was mostly nearer where PBE0 gave under 5 eV, which averaged 0.5 too wide. PBE0 was nearer above. Beyond 6.5 eV both fell short. The DFT code gives the levels and the moments, and our own scripts find the band edges among them.", "caveats": ["The 4f electrons of Nd are held in the core, so these bands lack their levels, some of which may really lie inside a gap.", "Our PAW files hold the 4f electrons of Nd in the core, as those of a trivalent ion, so its 4f moments and levels are left out unless a method treats that shell by name."]}, "notes": ["The DFT code calculated the crystal as relaxed in r²SCAN, with no atom moved, in r²SCANh, which has 10% exact exchange at every range, with the rest of exchange and correlation from r²SCAN.", "The 4f electrons of Nd are held in the core, so these bands lack their levels, some of which may really lie inside a gap."], "structure": {"cell": {"a": 10.209, "c": 28.038}, "sites": [["Nd", "8b", -0.0006, 0.2346, 0.3007], ["Nd", "8b", 0.0099, 0.3482, 0.4476], ["Nd", "8b", 0.057, 0.7262, 0.5934], ["Nd", "8b", 0.0599, 0.2748, 0.5892], ["In", "8b", 0.0118, 0.7951, 0.4537], ["Sb", "8b", 0.0093, 0.1368, 0.8065], ["S", "4a", 0.1949, 0.1949, 0], ["S", "4a", 0.8189, 0.8189, 0], ["S", "8b", -0.0017, 0.4968, 0.7821], ["S", "8b", 0.0048, 0.6013, 0.4016], ["S", "8b", 0.0042, 0.9854, 0.398], ["S", "8b", 0.0133, 0.1729, 0.7119], ["S", "8b", 0.0213, 0.812, 0.7], ["S", "8b", 0.1755, 0.7015, 0.8737], ["S", "8b", 0.1881, 0.2984, 0.3721], ["S", "8b", 0.1974, 0.7987, 0.9928]], "relaxed_in": "r²SCAN", "starting_structure": "a measured one from the Crystallography Open Database"}, "values": {"band_gap_by_r²SCANh_in_eV": 3.18}, "notes_on_the_results": {"notes": ["Band gap (r²SCANh): 3.18 eV, direct, at Γ. r²SCAN's own gap is 2.59 eV, and direct."]}, "run_times": {"this_calculation": ["r²SCANh single point with band energies (120 atoms, 4 k-points, bands at 1 k-point): 37 min on 32 vCPUs (AMD EPYC)."]}}